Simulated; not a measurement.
{"formula": "PuB4", "space_group": "P4/mbm", "property": "plasma frequency and Fermi velocity", "method": {"name": "r²SCAN", "program": "The DFT code and BoltzTraP2 26.3.1", "known_error": "In our tests on 28 metals, its plasma frequencies missed the measured ones by 13% in the median and were mostly too high, most of all in the magnets Fe and FeSn, at 1.7 and 2.6 times the measured."}, "notes": ["BoltzTraP2 interpolated the bands from 192 irreducible k-points. The sums over the Fermi surface are at 300 K, without spin–orbit coupling. The plasma frequency is Drude's, unscreened. All electrons are taken to have one mean free path λ, which isn't calculated. Correlations that make electrons heavier are left out.", "In reality an actinide's 5f bands are much changed by spin–orbit coupling and by correlation, which are left out, so these figures are only a rough guide wherever those bands reach the Fermi level.", "These are the figures of the magnetic order that is given, and can change much with that order.", "The remaining notes are on the crystal's structure and ground state.", "A partly filled 5f shell has several states in r²SCAN, and a calculation can end in one that is up to 0.1 eV per atom above the lowest, with another gap and another ranking of the magnetic orders. In our tests, r²SCAN's volumes for metals with moments on plutonium ran from 6% too small to 10% too large.", "The ground state's moments on plutonium are the spins alone, without the orbital moments that spin–orbit coupling brings. The real moments on plutonium, and their order, may be quite different, and in many such metals they vanish.", "DFT can miss strong correlation in the 5f bands of plutonium, so the real states at the Fermi level may be quite different.", "r²SCAN can give a metal moments that are too large, or that the real one lacks, and can choose the wrong order."], "caution": "Some of these results are doubtful; see the notes after them.", "values": {"plasma_frequency_eV": 0.84, "rms_fermi_velocity_1e5_m_per_s": 1.06, "resistivity_times_mean_free_path_1e-16_ohm_m2": 81.9, "lowest_plasma_frequency_eV": 0.57, "highest_plasma_frequency_eV": 0.95, "resistivity_times_mean_free_path_along_best_axis_1e-16_ohm_m2": 65.7, "resistivity_times_mean_free_path_along_worst_axis_1e-16_ohm_m2": 162}, "structure": {"cell": {"a": 7.116, "c": 4.039}, "sites": [["Pu", "4g", 0.1867, 0.6867, 0], ["B", "4e", 0, 0, 0.2019], ["B", "4h", 0.4123, 0.9123, 0.5], ["B", "8j", 0.038, 0.1765, 0.5]], "relaxed_in": "r²SCAN", "starting_structure": "a measured one from the Crystallography Open Database"}, "ground_state": {"method": "r²SCAN", "program": "dft", "energy_above_hull_meV_per_atom": 0, "magnetic_order": "antiferromagnetic"}, "notes_on_the_results": {"notes": ["The plasma frequency is 0.95 eV in the ab plane and 0.57 along c, with a root mean square of 0.84. On their own k-mesh, these sums have 0.25 states per eV and atom at the Fermi level.", "The resistivity times λ is 65.7 × 10⁻¹⁶ Ω m² in the ab plane and 162 along c, with a harmonic mean of 81.9.", "In this method it has few carriers, whose number rests on a slight overlap of the bands, so these figures are only rough.", "The remaining notes are on the crystal's structure and ground state.", "In its magnetic order, a distortion shifts atoms by up to 0.01 Å, which is averaged out in the structure that is given."]}, "run_times": {"this_property": ["r²SCAN single point with band energies, 5 runs (40 atoms, 6×6×6 k-mesh, spin-polarised): from 52 s (bands at 32 k-points) to 2.7 min (bands at 320 k-points) on 16 vCPUs (AMD EPYC), summing to 8.9 min.", "BoltzTraP2, band interpolation and Boltzmann transport, 3 runs (40 atoms): from 3 s (24 bands, 32 irreducible k-points) to 4 s (26 bands, 192 irreducible k-points) on 4 vCPUs (AMD EPYC), summing to 11 s.", "Together these used 2.4 vCPU-hours."]}}